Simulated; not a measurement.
{"film": "amorphous In–Ga–Zn oxide (In:Ga:Zn = 2:1:3)", "defect": "none", "method": "Plane-wave PAW DFT in VASP 6.6.1, with the potentials In_d, Ga_d_GW, Zn, O and H, at 450 eV, in a periodic amorphous cell of about 72 metal atoms, made self-consistent at the one k-point (¼, ¼, ¼). Each run begins with a rough one in PBEsol, which in a charged cell gives a BRMIX warning, as it starts from neutral atoms. Every run is a single point at a structure that r²SCAN relaxed in our DFT code, in a cell that a learned potential had quenched. The O K edge is the absorption of X-rays by one O's 1s electron, in the dipole approximation, as the mean of three polarisations. The cell is made self-consistent, without spin, with a whole 1s electron or half of one taken from that O and from the cell, in the meta-GGA r²SCAN or LAK. With that density held, the empty levels are found at four special k-points. A line's energy is its level, plus the cost in total energy of the whole hole in the same functional, plus one constant for each method, which puts crystalline ZnO's highest peak at 537.6 eV, the median of seven published spectra, which span 1.1 eV. Lines are Gaussians, 1 eV wide at half height, and there are no vibrations or excitations of a second electron. Everything is for 528 to 548 eV. The edge is where the cross-section first reaches 0.25 Mb, the mean energy is weighted by it, and a peak is a maximum that stands out by 3% of the highest. An initial-state shift is the depth of r²SCAN's 1s level with no hole, less the mean in the perfect cell. The O were drawn at random. In, Ga and Zn count as bonded to O within 2.65, 2.35 and 2.5 Å, and to H within 2.45, 2.2 and 2.25, and H to O within 1.3.", "film's_making": "The film is modelled by 7 cubic, periodic and stoichiometric cells of 162 atoms, with no surface and no hydrogen of their own. A learned potential cooled each from a melt, at 10 K/ps from 1,900 to 700 K, at no pressure. 3 more of this film's cells were dropped for beginning to crystallise. r²SCAN relaxed the cells to zero pressure, though a cube keeps a shear stress of about 1 GPa, and aged them: it put a vacancy (neutral, and +2) or a proton at each O, or a hydride beside each metal atom, relaxed, undid that and relaxed again, and kept any form that was over 0.04 eV lower with no O–O or metal–metal bond. A wider search can still find lower ones. A sputtered or ALD film isn't made so, and its structure may differ.", "known_errors": "At three sites in r²SCAN with a whole hole, a 3×3×3 mesh in place of the four k-points changed the cross-section by 1% on average, and moved the edge and peaks by at most 0.1 eV, though a faint peak can come or go. No larger cell was tried, and no second code has repeated a spectrum.", "lab_check": "Six measured peaks of crystalline β-Ga₂O₃, In₂O₃ and Mg(OH)₂ were compared with our nearest ones. On the scale that we had fixed beforehand, from the highest peaks of ZnO and MgO, r²SCAN's with a whole hole were 1.0 eV off on average, or 30% of the peaks' spacing, which misses our bar of 15%. That matched different peaks of MgO, so after seeing the spectra we set the scale here on ZnO alone. On it the miss is 0.5 eV (15%) with a whole hole in either functional, which is no fresh test. Half a hole does as well on the oxides, but gives no separate first peak in the hydroxide. The heights weren't checked, and we found no measured spectrum of a film like these or of a defect.", "series": "O K edges: perfect cells of amorphous In–Ga–Zn oxide (In:Ga:Zn = 2:1:3)", "cell": {"name": "cell 1", "atoms": "In24 Ga12 Zn36 O90", "side_Å": 12.56, "film's_density_g/cm³": 6.06}, "atoms": [{"O": "atom 131", "neighbours_(and_how_many_O_each_metal_has)": "Ga at 1.86 Å (4 O), Ga at 1.96 Å (5 O), In at 2.24 Å (6 O), Ga at 2.33 Å (5 O)", "initial-state_shift_in_r²SCAN_eV": 0.38, "cross-section_in_Mb_at_every_0.5_eV_from_528_eV": {"r²SCAN, whole hole": "0.00 0.00 0.00 0.00 0.00 0.00 0.01 0.03 0.09 0.24 0.50 0.85 1.22 1.33 1.17 1.00 0.89 0.79 0.69 0.60 0.52 0.45 0.47 0.56 0.64 0.67 0.65 0.64 0.58 0.51 0.43 0.37 0.32 0.28 0.24 0.22 0.24 0.26 0.29 0.31 0.33"}, "peaks_in_eV_(and_Mb)": {"r²SCAN, whole hole": "534.4 (1.34), 540.4 (0.67)", "r²SCAN, half a hole": "535.0 (1.29), 541.3 (0.82)", "LAK, whole hole": "534.4 (1.30), 540.5 (0.64)"}, "edge_eV": {"r²SCAN, whole hole": 532.52, "r²SCAN, half a hole": 532.42, "LAK, whole hole": 532.5}, "mean_energy_eV": {"r²SCAN, whole hole": 538.44, "r²SCAN, half a hole": 538.7, "LAK, whole hole": 538.43}}, {"O": "atom 151", "neighbours_(and_how_many_O_each_metal_has)": "Ga at 1.89 Å (5 O), Zn at 1.96 Å (4 O), Zn at 2.02 Å (4 O)", "initial-state_shift_in_r²SCAN_eV": 0.17, "cross-section_in_Mb_at_every_0.5_eV_from_528_eV": {"r²SCAN, whole hole": "0.00 0.00 0.00 0.00 0.00 0.01 0.04 0.10 0.23 0.47 0.81 1.14 1.23 1.06 0.89 0.89 0.88 0.75 0.65 0.65 0.62 0.59 0.56 0.53 0.52 0.51 0.44 0.37 0.33 0.33 0.34 0.37 0.40 0.40 0.39 0.36 0.34 0.34 0.37 0.41 0.43"}, "peaks_in_eV_(and_Mb)": {"r²SCAN, whole hole": "533.9 (1.24), 544.2 (0.41)", "r²SCAN, half a hole": "535.5 (1.14), 543.9 (0.48)", "LAK, whole hole": "533.7 (1.22), 535.8 (0.88), 544.3 (0.40)"}, "edge_eV": {"r²SCAN, whole hole": 532.05, "r²SCAN, half a hole": 531.95, "LAK, whole hole": 531.94}, "mean_energy_eV": {"r²SCAN, whole hole": 538.39, "r²SCAN, half a hole": 538.6, "LAK, whole hole": 538.33}}, {"O": "atom 137", "neighbours_(and_how_many_O_each_metal_has)": "Ga at 1.85 Å (4 O), Ga at 1.86 Å (5 O), Zn at 1.91 Å (4 O)", "initial-state_shift_in_r²SCAN_eV": 0.23, "cross-section_in_Mb_at_every_0.5_eV_from_528_eV": {"r²SCAN, whole hole": "0.00 0.00 0.00 0.00 0.00 0.00 0.01 0.03 0.07 0.18 0.36 0.61 0.94 1.22 1.24 0.97 0.73 0.70 0.70 0.71 0.76 0.73 0.63 0.61 0.65 0.65 0.58 0.47 0.42 0.41 0.44 0.46 0.45 0.43 0.41 0.38 0.37 0.37 0.39 0.40 0.40"}, "peaks_in_eV_(and_Mb)": {"r²SCAN, whole hole": "534.8 (1.27), 538.1 (0.77), 540.2 (0.65), 543.5 (0.46)", "r²SCAN, half a hole": "534.9 (1.22), 536.7 (0.91), 540.3 (0.82), 543.4 (0.59)", "LAK, whole hole": "534.7 (1.24), 538.1 (0.75), 540.2 (0.62), 543.6 (0.44)"}, "edge_eV": {"r²SCAN, whole hole": 532.72, "r²SCAN, half a hole": 532.78, "LAK, whole hole": 532.7}, "mean_energy_eV": {"r²SCAN, whole hole": 539.04, "r²SCAN, half a hole": 539.37, "LAK, whole hole": 539.01}}, {"O": "atom 99", "neighbours_(and_how_many_O_each_metal_has)": "Zn at 1.90 Å (4 O), Zn at 1.92 Å (5 O), In at 2.17 Å (6 O), Zn at 2.50 Å (5 O)", "initial-state_shift_in_r²SCAN_eV": -1.02, "cross-section_in_Mb_at_every_0.5_eV_from_528_eV": {"r²SCAN, whole hole": "0.00 0.00 0.00 0.01 0.03 0.08 0.17 0.29 0.48 0.67 0.69 0.66 0.64 0.68 0.67 0.60 0.58 0.58 0.55 0.60 0.75 0.80 0.79 0.75 0.69 0.64 0.60 0.55 0.55 0.54 0.51 0.48 0.40 0.36 0.38 0.39 0.36 0.33 0.32 0.32 0.33"}, "peaks_in_eV_(and_Mb)": {"r²SCAN, whole hole": "532.8 (0.70), 534.7 (0.69), 538.4 (0.80), 545.4 (0.39)", "r²SCAN, half a hole": "534.7 (0.74), 539.0 (0.94)", "LAK, whole hole": "534.6 (0.68), 538.7 (0.78), 545.3 (0.38)"}, "edge_eV": {"r²SCAN, whole hole": 531.35, "r²SCAN, half a hole": 531.1, "LAK, whole hole": 531.29}, "mean_energy_eV": {"r²SCAN, whole hole": 538.75, "r²SCAN, half a hole": 538.89, "LAK, whole hole": 538.73}}, {"O": "atom 159", "neighbours_(and_how_many_O_each_metal_has)": "Zn at 2.01 Å (4 O), In at 2.19 Å (6 O), In at 2.21 Å (6 O), In at 2.23 Å (6 O)", "initial-state_shift_in_r²SCAN_eV": 0.0, "cross-section_in_Mb_at_every_0.5_eV_from_528_eV": {"r²SCAN, whole hole": "0.00 0.00 0.00 0.00 0.00 0.01 0.04 0.14 0.33 0.63 1.00 1.01 0.79 0.77 0.87 0.93 0.87 0.72 0.66 0.64 0.65 0.74 0.75 0.66 0.58 0.56 0.52 0.47 0.40 0.32 0.27 0.26 0.25 0.23 0.22 0.22 0.24 0.29 0.34 0.34 0.33"}, "peaks_in_eV_(and_Mb)": {"r²SCAN, whole hole": "533.2 (1.06), 535.5 (0.93), 538.8 (0.77)", "r²SCAN, half a hole": "533.0 (0.95), 535.4 (1.03), 538.5 (0.98)", "LAK, whole hole": "533.2 (1.04), 535.5 (0.91), 538.8 (0.74)"}, "edge_eV": {"r²SCAN, whole hole": 531.82, "r²SCAN, half a hole": 531.64, "LAK, whole hole": 531.81}, "mean_energy_eV": {"r²SCAN, whole hole": 538.09, "r²SCAN, half a hole": 538.23, "LAK, whole hole": 538.08}}, {"O": "atom 86", "neighbours_(and_how_many_O_each_metal_has)": "Zn at 1.94 Å (4 O), In at 2.10 Å (6 O), In at 2.13 Å (6 O), In at 2.32 Å (6 O)", "initial-state_shift_in_r²SCAN_eV": -0.29, "cross-section_in_Mb_at_every_0.5_eV_from_528_eV": {"r²SCAN, whole hole": "0.00 0.00 0.00 0.00 0.01 0.03 0.06 0.13 0.26 0.50 0.81 0.96 0.87 0.77 0.70 0.62 0.57 0.60 0.64 0.74 0.81 0.86 0.94 0.93 0.79 0.65 0.54 0.43 0.36 0.33 0.32 0.30 0.29 0.31 0.32 0.31 0.31 0.29 0.28 0.30 0.32"}, "peaks_in_eV_(and_Mb)": {"r²SCAN, whole hole": "533.5 (0.96), 539.2 (0.96), 544.8 (0.32)", "r²SCAN, half a hole": "533.6 (0.94), 539.3 (1.19)", "LAK, whole hole": "533.5 (0.92), 539.2 (0.92), 544.8 (0.32)"}, "edge_eV": {"r²SCAN, whole hole": 531.98, "r²SCAN, half a hole": 531.79, "LAK, whole hole": 531.98}, "mean_energy_eV": {"r²SCAN, whole hole": 538.47, "r²SCAN, half a hole": 538.68, "LAK, whole hole": 538.47}}, {"O": "atom 141", "neighbours_(and_how_many_O_each_metal_has)": "Ga at 1.90 Å (5 O), Zn at 1.99 Å (4 O), Zn at 2.03 Å (4 O), In at 2.61 Å (6 O)", "initial-state_shift_in_r²SCAN_eV": 0.13, "cross-section_in_Mb_at_every_0.5_eV_from_528_eV": {"r²SCAN, whole hole": "0.00 0.00 0.00 0.00 0.00 0.01 0.03 0.09 0.21 0.43 0.75 0.94 1.01 1.10 1.02 0.86 0.71 0.71 0.83 0.85 0.82 0.81 0.74 0.64 0.55 0.46 0.41 0.40 0.38 0.33 0.27 0.29 0.35 0.37 0.38 0.38 0.33 0.31 0.29 0.29 0.30"}, "peaks_in_eV_(and_Mb)": {"r²SCAN, whole hole": "534.5 (1.10), 537.3 (0.85), 545.2 (0.39)", "r²SCAN, half a hole": "534.7 (1.25), 538.2 (1.01), 544.8 (0.46)", "LAK, whole hole": "534.5 (1.07), 537.2 (0.82), 545.2 (0.38)"}, "edge_eV": {"r²SCAN, whole hole": 532.1, "r²SCAN, half a hole": 531.97, "LAK, whole hole": 532.03}, "mean_energy_eV": {"r²SCAN, whole hole": 538.32, "r²SCAN, half a hole": 538.58, "LAK, whole hole": 538.28}}, {"O": "atom 148", "neighbours_(and_how_many_O_each_metal_has)": "Zn at 1.96 Å (4 O), In at 2.17 Å (6 O), In at 2.20 Å (6 O), In at 2.22 Å (6 O)", "initial-state_shift_in_r²SCAN_eV": 0.27, "cross-section_in_Mb_at_every_0.5_eV_from_528_eV": {"r²SCAN, whole hole": "0.00 0.00 0.00 0.00 0.00 0.01 0.04 0.11 0.27 0.52 0.83 1.13 1.17 0.94 0.76 0.67 0.60 0.60 0.60 0.63 0.72 0.77 0.85 0.83 0.67 0.57 0.50 0.43 0.36 0.32 0.29 0.25 0.23 0.24 0.29 0.35 0.38 0.35 0.30 0.29 0.33"}, "peaks_in_eV_(and_Mb)": {"r²SCAN, whole hole": "533.8 (1.20), 539.2 (0.87), 546.0 (0.38)", "r²SCAN, half a hole": "533.8 (1.28), 539.1 (1.01), 545.5 (0.43)", "LAK, whole hole": "533.8 (1.17), 539.2 (0.83), 546.0 (0.39)"}, "edge_eV": {"r²SCAN, whole hole": 531.95, "r²SCAN, half a hole": 531.78, "LAK, whole hole": 531.94}, "mean_energy_eV": {"r²SCAN, whole hole": 538.28, "r²SCAN, half a hole": 538.44, "LAK, whole hole": 538.28}}], "mean_spectrum_of_those_atoms": {"cross-section_in_Mb_at_every_0.5_eV_from_528_eV": {"r²SCAN, whole hole": "0.00 0.00 0.00 0.00 0.01 0.02 0.05 0.11 0.24 0.46 0.72 0.91 0.98 0.98 0.92 0.82 0.73 0.68 0.67 0.68 0.71 0.72 0.72 0.69 0.64 0.59 0.53 0.47 0.42 0.39 0.36 0.35 0.34 0.33 0.33 0.33 0.32 0.32 0.32 0.33 0.35", "r²SCAN, half a hole": "0.00 0.00 0.00 0.01 0.02 0.04 0.09 0.17 0.29 0.47 0.66 0.82 0.94 1.01 1.01 0.93 0.85 0.82 0.81 0.82 0.84 0.87 0.88 0.86 0.82 0.76 0.68 0.61 0.54 0.49 0.46 0.44 0.42 0.40 0.39 0.38 0.37 0.36 0.37 0.38 0.38", "LAK, whole hole": "0.00 0.00 0.00 0.00 0.01 0.02 0.05 0.12 0.26 0.47 0.72 0.90 0.97 0.96 0.89 0.79 0.71 0.65 0.64 0.65 0.67 0.68 0.68 0.66 0.61 0.57 0.51 0.46 0.41 0.38 0.35 0.34 0.33 0.33 0.32 0.32 0.32 0.31 0.32 0.33 0.34"}, "peaks_in_eV_(and_Mb)": {"r²SCAN, whole hole": "534.2 (0.99), 538.7 (0.72)", "r²SCAN, half a hole": "534.8 (1.02), 538.9 (0.88)", "LAK, whole hole": "534.2 (0.97), 538.8 (0.68)"}, "edge_eV": {"r²SCAN, whole hole": 532.02, "r²SCAN, half a hole": 531.85, "LAK, whole hole": 531.98}, "mean_energy_eV": {"r²SCAN, whole hole": 538.47, "r²SCAN, half a hole": 538.69, "LAK, whole hole": 538.45}}, "run_times": ["r²SCAN ground state, with core levels and field gradients, in VASP (162 atoms): 709 s on 16 vCPUs (AMD EPYC).", "r²SCAN single point with a core hole, and its absorption at that density, in VASP, 8 runs (162 atoms): 1,688 to 2,185 s each on 16 vCPUs (AMD EPYC, Intel Xeon).", "r²SCAN single point with half a core hole, and its absorption at that density, in VASP, 8 runs (162 atoms): 1,628 to 4,444 s each on 16 vCPUs (AMD EPYC, Intel Xeon).", "LAK single point with a core hole, and its absorption at that density, in VASP, 8 runs (162 atoms): 1,506 to 2,556 s each on 16 vCPUs (AMD EPYC, Intel Xeon).", "LAK ground state, with core levels and field gradients, in VASP (162 atoms): 606 s on 16 vCPUs (AMD EPYC)."]}